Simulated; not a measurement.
{"formula": "PbO2", "space_group": "Pnma", "property": "Seebeck coefficient against doping and temperature", "of": {"carriers": "holes"}, "method": {"name": "Boltzmann equation at a constant relaxation time, on r²SCAN's bands with spin–orbit coupling", "program": "The DFT code and BoltzTraP2 26.3.1", "known_error": "In our tests on six undoped semimetals at 300 K, it had the wrong sign in four, and missed the measured coefficients by 9 to 177 μV/K. In later tests with the DFT code on ScAs and WSi₂, whose bands overlap by over 1 eV, it had the right signs, and missed their small coefficients by up to 7 μV/K. Our only test on a doped crystal whose bands overlap by over 0.1 eV in r²SCAN was Cu₃SbSe₄, which is really a semiconductor, and there it missed measured coefficients by up to 340 μV/K. Our checks add no k-points between the lines that a note describes, so a value can occasionally be off by several times what they show, above all where many bands cross near an edge, as in a supercell."}, "notes": ["Each mass is that of one parabolic band with as many holes and the same conductivity or Seebeck coefficient. Those are of the holes alone, and count the undoped crystal's own among them.", "The values without an axis are for grains of all orientations side by side.", "While one sign of carrier conducts, the coefficient depends on how the relaxation time changes with energy, and not on its length. The second set of values has scattering in proportion to the density of states, which in doped crystals missed measurements by more, nearly always falling short, and sometimes had the wrong sign. Among undoped semimetals it had the measured sign in CoSi, NbP, NbAs, TaAs and ScAs, but on r²SCAN's bands not in Fe₂VAl.", "Doping only moves the Fermi level in the static crystal's bands, which is crude at 10²¹ per cm³. Phonon drag and polarons are left out, and whether the crystal can be so doped or so heated isn't calculated."], "caution": "Some of these results are doubtful; see the notes after them.", "values": {"net_doping_per_cm3": [1e+18, 1e+19, 1e+20, 1e+21], "seebeck_coefficient_microvolt_per_K": {"300 K": [-35, -28, 43, 134], "600 K": [-51, -49, -19, 156], "900 K": [-59, -58, -45, 102]}, "seebeck_coefficient_with_scattering_by_density_of_states_microvolt_per_K": {"300 K": [-38, -45, -90, -239], "600 K": [-32, -34, -50, -127], "900 K": [-30, -31, -39, -88]}, "seebeck_coefficient_by_axis_microvolt_per_K": {"a": {"300 K": [null, null, 51, 132], "600 K": [-42, -39, -7, 152], "900 K": [-50, -49, -35, 105]}, "b": {"300 K": [-31, -20, 74, 143], "600 K": [-52, -49, -8, 173], "900 K": [-62, -61, -45, 116]}, "c": {"300 K": [-47, -44, 0, 121], "600 K": [-60, -60, -42, 137], "900 K": [-65, -64, -56, 83]}}, "conductivity_over_relaxation_time_1e18_per_ohm_m_s": {"300 K": [3.1, 3.0, 2.8, 7.1], "600 K": [6.4, 6.2, 5.2, 6.9], "900 K": [10, 10, 8.9, 8.2]}, "conductivity_over_relaxation_time_by_axis_1e18_per_ohm_m_s": {"a": {"300 K": [3.5, 3.4, 3.3, 8.8], "600 K": [6.6, 6.4, 5.6, 8.0], "900 K": [10, 10, 8.8, 8.8]}, "b": {"300 K": [2.7, 2.6, 2.6, 8.2], "600 K": [5.9, 5.7, 4.8, 7.5], "900 K": [10, 9.9, 8.5, 8.3]}, "c": {"300 K": [3.2, 3.0, 2.4, 4.3], "600 K": [6.7, 6.4, 5.2, 5.3], "900 K": [11, 11, 9.2, 7.5]}}, "undoped_seebeck_coefficient_microvolt_per_K": {"300 K": -36, "600 K": -52, "900 K": -59}, "undoped_seebeck_coefficient_with_scattering_by_density_of_states_microvolt_per_K": {"300 K": -38, "600 K": -32, "900 K": -30}, "undoped_seebeck_coefficient_by_axis_microvolt_per_K": {"a": {"300 K": null, "600 K": -42, "900 K": -50}, "b": {"300 K": -33, "600 K": -52, "900 K": -62}, "c": {"300 K": -48, "600 K": -61, "900 K": -65}}, "undoped_conductivity_over_relaxation_time_1e18_per_ohm_m_s": {"300 K": 3.2, "600 K": 6.4, "900 K": 10}, "undoped_conductivity_over_relaxation_time_by_axis_1e18_per_ohm_m_s": {"a": {"300 K": 3.6, "600 K": 6.6, "900 K": 10}, "b": {"300 K": 2.7, "600 K": 5.9, "900 K": 10}, "c": {"300 K": 3.2, "600 K": 6.7, "900 K": 11}}, "undoped_carriers_of_each_sign_per_cm3": {"300 K": 1.7e+19, "600 K": 4.2e+19, "900 K": 8e+19}, "fermi_level_below_the_valence_band_top_eV": {"300 K": [-0.07, -0.06, -0.02, 0.05], "600 K": [-0.18, -0.17, -0.12, -0.01], "900 K": [-0.28, -0.28, -0.23, -0.08]}, "conductivity_mass_in_electron_masses": {"300 K": [3.5, 3.5, 3.6, 4.4], "600 K": [5.3, 5.3, 5.3, 5.7], "900 K": [6.6, 6.6, 6.6, 6.7]}, "seebeck_mass_in_electron_masses": {"300 K": [5.2, 5.3, 5.4, 6.9], "600 K": [8.0, 8.0, 8.0, 8.5], "900 K": [8.3, 8.3, 8.3, 8.4]}, "highest_power_factor_over_relaxation_time_1e10_W_per_m_K2_s": {"300 K": 13, "600 K": 17, "900 K": 8.5}, "doping_at_that_power_factor_per_cm3": {"300 K": 1e+21, "600 K": 1e+21, "900 K": 1e+21}, "seebeck_coefficient_at_that_power_factor_microvolt_per_K": {"300 K": 134, "600 K": 156, "900 K": 102}, "overlap_of_these_bands_eV": 0.11}, "structure": {"cell": {"a": 8.089, "b": 3.512, "c": 5.632}, "sites": [["Pb", "4c", 0.1642, 0.25, 0.1501], ["O", "4c", 0.3641, 0.25, 0.8819], ["O", "4c", 0.39, 0.25, 0.3957]], "relaxed_in": "r²SCAN", "starting_structure": "a calculated one from the Materials Project"}, "ground_state": {"method": "r²SCAN", "program": "dft", "energy_above_hull_meV_per_atom": 65, "magnetic_order": "none"}, "notes_on_the_results": {"notes": ["The undoped crystal's own electrons and holes change the coefficient by 10 μV/K or more up to 10²¹ per cm³ at 300 K, up to 10²¹ at 600 K and up to 10²¹ at 900 K, and the second set's often at heavier doping and lower temperature too. Those values, of which some even have their sign reversed, hang on the overlap, and on giving electrons and holes the same relaxation time. r²SCAN can close a real gap.", "The bands have an overlap of 0.11 eV, against an overlap of 0.12 eV without spin–orbit coupling. A narrow gap or an overlap can change much with the method, and these results with it.", "Within 0.3 eV of their top, the valence bands have maxima at a point near k = (0, 0.42, 0) (2 valleys), at a point near k = (0.5, 0.29, 0) (2 valleys, 0.13 eV lower), at the zone-boundary point k = (0, 0.5, 0.5) (one valley, shared by 2 bands, 0.18 eV lower), at the zone-boundary point k = (0.5, 0.5, 0) (one valley, shared by 2 bands, 0.18 eV lower) and further off at other points. Here k is in the reciprocal axes of the conventional cell. Valleys with a barrier of under 15 meV between them count as one. Where two bands cross, the interpolation can make the crossing look like a valley.", "The sums count the calculated bands' states within 1.2 eV of the band edges, with BoltzTraP2's limit on the Fermi function's argument (fd._FD_XMAX) set to 60. For the second set, our script finds the mean squared velocity at each energy in bins of 0.005 meV, on up to eight randomly shifted k-meshes.", "BoltzTraP2 interpolated the bands from 1,032 k-points that symmetry leaves distinct, and misses further points near the edges by about 1 meV. The crystal's lattice planes lie up to 8.1 Å apart, so each k-point near a band edge was put on a line of 12 across the zone, at right angles to those planes. As a check, the sums were repeated with lines of half as many, and with a Fourier series that is smoother from one line to the next, and on a coarser mesh of the interpolated bands, each time with other random shifts. That changes the given tables of Seebeck coefficients and conductivities by 5% or less, with a coefficient's size taken as at least 86 μV/K and at most 500. Any that it changes by over 5%, or doesn't give, is null, as is an axis's coefficient wherever its conductivity is. So is any mass or power factor that rests on one, or itself changes by over 10%, or whose best doping isn't settled.", "If the real crystal has a gap, even HSE06 may leave it too narrow or closed, since the structure was relaxed without one, which can move the bonds that set it.", "The undoped values hang on the overlap, and the coefficient above all on the assumption that electrons and holes have the same relaxation time.", "The highest power factor is sought among the dopings of 10¹⁷ to 10²¹ per cm³ that give the coefficient the carriers' own sign, and leave the Fermi level within 0.5 eV of the overlap. At 300, 600 and 900 K it is still rising at one of those limits.", "The remaining notes are on the crystal's structure and ground state.", "The crystal lies 65 meV per atom above another structure of this formula, a measured one (COD 9014175) in space group P4_2/mnm.", "The ground state's bands, in r²SCAN, touch or overlap only slightly, and that functional can close a real gap."]}, "run_times": {"this_property": ["r²SCAN+SOC single point with band energies, 7 runs (12 atoms, 336 k-points): from 18 s (bands at 54 k-points) to 2.7 min (bands at 236 k-points) on 16 vCPUs, summing to 6.5 min.", "BoltzTraP2, band interpolation and Boltzmann transport, 4 runs (12 atoms, 13 bands): from 25 s to 78 s (both of those: 1,032 irreducible k-points) on 4 vCPUs (Intel Xeon), summing to 3.2 min.", "BoltzTraP2, band interpolation and search for valleys (12 atoms, 13 bands, 332 irreducible k-points): 13 s on 4 vCPUs (AMD EPYC).", "Together these used 2.0 vCPU-hours."]}}